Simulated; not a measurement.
{"material": "amorphous Ge₅₇Ba₄₃ oxide", "family": "optical oxide films and glasses", "design": {"base": "Ge", "second": "Ba", "second_percent": 43, "third": null, "third_percent": 0, "fourth": null, "fourth_percent": 0}, "nominal_atomic_percent": {"Ba": 16.73, "Ge": 22.18, "O": 61.09}, "method": "One cell of this glass, which learned potentials quenched from the melt and DFT then relaxed. One cell's values scatter about the glass's. Springs kept the hot anions from pairing. So fast a quench leaves more disorder than a real glass has, and the composition may really crystallise or unmix. VASP then calculated the cells in r²SCAN+rVV10 at one k-point, without spin. A cell counts as relaxed if no force is over 0.15 eV/Å. A learned potential proposes how the ions follow a strain or a field, and directions in which it slides are pinned. That can leave one cell's modulus a fifth too high. The moduli are Voigt's averages, an upper bound. Neighbours are counted within 1.32 times the cation's usual distance to its three nearest anions, and their means are over the cations. The mean bond length averages each kind of bond's median. The formation energy is from the elements' crystals and molecules, whose runs had their own cutoff and k-meshes, with no correction. The electrons' responses are plain r²SCAN's. The spectrum is of independent electrons on a finer mesh, with the empty bands raised by HSE06's shift. Tauc's line is fitted where α is 30,000 to 200,000 per cm, and no gap is given where it ends well below the cells' lowest transitions. The index is at 633 nm, from ε∞ in a finite field, with that spectrum's dispersion.", "check_against_measurements": {"summary": "Against measurements on dense films and bulk glasses of oxides and oxynitrides, this method's mean error, and its root-mean-square error in a change, were: density 1% low and 5% (45 cases); Young's modulus 18% low and 21% (29 cases); index 1% high and 3% (34 cases); dielectric constant κ 3% low and 37% (76 cases); Tauc gap 13% low and 23% (31 cases, and 1 with no value). Over amorphous materials of all sorts, they were 1% high and 2% for 50 bond lengths, and 1% high and 13% for 53 coordination numbers. No formation energy or thermal conductivity was compared.", "properties": {"density": {"bar": "met", "least_change_taken_as_resolved": "12%"}, "Young's modulus": {"bar": "missed, with an error in a change of 21% (23% among films), against a bar of 11% and 64% for predicting no change", "least_change_taken_as_resolved": "26%"}, "refractive index": {"bar": "missed, with an error in a change of 4.1% among films, against a bar of 3.5% and 19% for predicting no change", "least_change_taken_as_resolved": "7%"}, "dielectric constant κ": {"bar": "missed, with an error in a change of 37% (45% among films), against a bar of 15% and 90% for predicting no change", "least_change_taken_as_resolved": "57%"}, "Tauc gap": {"bar": "missed, with an error in a change of 23%, against a bar of 9% and 39% for predicting no change", "least_change_taken_as_resolved": "26%"}, "mean bond length": {"bar": "missed, with an error in a change of 2.7% among films, against a bar of 2% and 22% for predicting no change", "least_change_taken_as_resolved": "4%"}, "mean coordination number": {"bar": "missed, with an error in a change of 13% (15% among films), against a bar of 10% and 69% for predicting no change", "least_change_taken_as_resolved": "17%"}}}, "atoms_in_the_cell": {"Ba": 17, "Ge": 22, "O": 61}, "density_g_per_cm3": 4.803, "youngs_modulus_gpa": 49.278, "mean_coordination": 5.41, "mean_bond_length_angstrom": 2.337, "formation_energy_ev_per_atom": -2.365, "static_dielectric_constant": 11.148, "refractive_index": 1.76, "tauc_gap_ev": 4.612, "bulk_modulus_gpa": 44.806, "shear_modulus_gpa": 18.713, "electronic_dielectric_constant": 3.025, "hse06_gap_between_levels_at_gamma_ev": 4.149, "failures": [], "structure_from_the_learned_potential": {"cubic_cell_side_angstrom": 11.89, "positions_angstrom": {"Ba": [[2.876, 7.87, 1.346], [9.096, 5.223, 5.174], [8.805, 5.123, 1.489], [6.5, 6.995, 11.272], [1.112, 10.996, 7.233], [0.043, 4.313, 7.994], [4.822, 9.427, 4.95], [6.777, 2.517, 4.592], [8.318, 9.868, 2.022], [11.509, 9.014, 10.925], [10.726, 2.457, 11.225], [11.49, 1.875, 4.222], [2.97, 5.139, 4.603], [4.831, 0.934, 1.831], [2.582, 1.417, 10.872], [11.874, 8.446, 3.994], [6.003, 0.926, 8.504]], "Ge": [[5.977, 6.355, 2.762], [8.226, 4.49, 9.494], [1.679, 11.243, 3.802], [11.744, 11.641, 1.33], [1.835, 7.529, 7.79], [6.348, 5.631, 7.321], [2.805, 2.525, 7.518], [7.348, 8.504, 7.752], [10.535, 7.798, 7.44], [3.686, 5.164, 8.945], [0.074, 5.378, 2.811], [6.769, 2.676, 11.402], [9.196, 10.296, 5.895], [9.883, 11.73, 8.615], [4.815, 10.218, 11.241], [3.907, 1.293, 4.986], [0.972, 5.201, 11.777], [4.234, 4.61, 0.309], [9.195, 2.453, 7.348], [4.201, 9.576, 8.211], [8.699, 1.586, 2.015], [7.852, 10.046, 10.473]], "O": [[9.911, 11.606, 6.845], [6.877, 4.986, 3.346], [4.567, 8.54, 11.427], [7.159, 7.426, 1.981], [3.715, 11.181, 0.242], [5.766, 1.329, 11.148], [6.573, 10.521, 11.618], [11.363, 9.983, 1.606], [10.288, 0.815, 1.692], [3.673, 10.613, 6.949], [2.554, 5.257, 0.65], [11.21, 10.871, 9.187], [10.38, 8.961, 6.105], [4.649, 10.699, 9.514], [0.274, 10.91, 4.749], [2.768, 8.684, 8.775], [11.704, 4.602, 1.182], [8.316, 2.435, 0.46], [1.795, 1.395, 8.335], [4.604, 5.799, 7.569], [2.26, 0.65, 4.916], [0.442, 4.161, 3.963], [1.995, 7.6, 6.101], [9.136, 5.056, 10.809], [7.304, 7.019, 6.731], [4.186, 1.747, 6.703], [0.802, 3.939, 10.577], [4.794, 7.114, 3.775], [2.122, 5.95, 8.607], [10.308, 2.934, 6.136], [6.96, 8.924, 9.453], [7.48, 2.905, 9.774], [4.138, 2.703, 4.015], [9.016, 10.582, 4.26], [8.323, 11.416, 9.435], [6.221, 4.23, 0.064], [10.055, 1.612, 8.72], [7.387, 0.558, 2.362], [5.093, 0.147, 4.474], [6.771, 4.332, 6.342], [0.291, 0.319, 11.66], [9.016, 9.282, 11.448], [1.152, 0.363, 2.411], [7.644, 9.882, 6.672], [9.085, 2.848, 3.141], [4.317, 5.469, 10.53], [10.451, 6.225, 3.164], [3.876, 2.951, 0.56], [2.021, 3.656, 6.513], [1.346, 6.566, 2.918], [10.773, 6.266, 6.749], [2.654, 9.897, 3.381], [0.625, 6.861, 11.523], [7.774, 1.642, 6.898], [9.134, 8.19, 8.413], [0.188, 8.115, 8.318], [3.641, 3.394, 8.872], [5.455, 8.575, 7.504], [4.872, 5.946, 1.348], [9.184, 4.111, 8.083], [6.937, 5.59, 9.01]]}}, "structure_relaxed_by_dft": {"cubic_cell_side_angstrom": 11.927, "positions_angstrom": {"Ba": [[2.874, 7.869, 1.407], [9.034, 5.272, 5.172], [8.818, 5.089, 1.483], [6.468, 7.006, 11.3], [1.096, 11.025, 7.185], [11.918, 4.498, 7.957], [4.931, 9.519, 4.945], [6.779, 2.57, 4.582], [8.427, 9.853, 1.961], [11.65, 9.162, 10.945], [10.785, 2.446, 11.195], [11.549, 1.897, 4.254], [2.945, 5.205, 4.672], [4.889, 0.914, 1.835], [2.608, 1.38, 10.915], [11.772, 8.448, 4.086], [5.981, 0.997, 8.507]], "Ge": [[5.994, 6.401, 2.762], [8.229, 4.535, 9.521], [1.7, 11.274, 3.783], [11.8, 11.676, 1.326], [1.847, 7.512, 7.933], [6.32, 5.65, 7.352], [2.75, 2.511, 7.558], [7.384, 8.484, 7.79], [10.609, 7.807, 7.519], [3.704, 5.125, 9.038], [0.069, 5.388, 2.824], [6.799, 2.66, 11.438], [9.335, 10.238, 5.951], [9.853, 11.807, 8.525], [4.831, 10.238, 11.249], [3.905, 1.337, 4.992], [0.958, 5.268, 11.801], [4.246, 4.584, 0.359], [9.201, 2.528, 7.337], [4.194, 9.626, 8.214], [8.76, 1.561, 2.01], [7.897, 10.136, 10.456]], "O": [[9.817, 11.759, 6.729], [6.905, 5.046, 3.375], [4.533, 8.561, 11.435], [7.173, 7.438, 1.918], [3.764, 11.223, 0.246], [5.777, 1.319, 11.175], [6.598, 10.517, 11.627], [11.413, 10.019, 1.625], [10.387, 0.854, 1.721], [3.66, 10.623, 6.917], [2.559, 5.258, 0.624], [11.16, 10.89, 9.077], [10.734, 9.233, 6.474], [4.655, 10.75, 9.523], [0.266, 10.949, 4.698], [2.736, 8.771, 8.824], [11.741, 4.646, 1.176], [8.362, 2.346, 0.422], [1.79, 1.337, 8.382], [4.579, 5.808, 7.653], [2.269, 0.665, 4.9], [0.508, 4.157, 3.953], [1.941, 7.534, 6.234], [9.15, 5.051, 10.853], [7.255, 7.031, 6.72], [4.146, 1.768, 6.722], [0.731, 4.035, 10.566], [4.823, 7.198, 3.771], [2.157, 5.951, 8.776], [10.311, 3.018, 6.118], [7.033, 8.93, 9.498], [7.462, 2.954, 9.796], [4.144, 2.767, 4.039], [9.243, 10.026, 4.277], [8.284, 11.496, 9.355], [6.252, 4.174, 0.187], [10.058, 1.65, 8.691], [7.5, 0.475, 2.422], [5.139, 0.22, 4.495], [6.707, 4.336, 6.371], [0.29, 0.265, 11.656], [9.165, 9.531, 11.419], [1.196, 0.36, 2.377], [7.769, 9.844, 6.709], [9.09, 2.856, 3.121], [4.407, 5.393, 10.602], [10.453, 6.192, 3.166], [3.857, 2.923, 0.603], [1.948, 3.652, 6.569], [1.314, 6.613, 2.982], [10.793, 6.417, 6.537], [2.739, 9.958, 3.417], [0.663, 6.96, 11.627], [7.752, 1.743, 6.91], [9.136, 8.057, 8.423], [0.161, 7.858, 8.539], [3.626, 3.359, 8.918], [5.485, 8.635, 7.55], [4.855, 5.939, 1.393], [9.189, 4.185, 8.095], [6.944, 5.649, 9.04]]}}, "run_times": ["melt and quench on the learned potential PET-MAD-S 1.6 (with VASP's single points, to correct its pressure), 6 runs (98 to 100 atoms): 4,202 to 5,650 s each on 4 vCPUs (Intel Xeon).", "r²SCAN+rVV10 relaxation in VASP, 6 runs (98 to 100 atoms): 1,059 to 5,626 s each on 16 vCPUs (AMD EPYC, Intel Xeon).", "r²SCAN response to a field in VASP, 4 runs (98 to 100 atoms): 2,624 to 6,535 s each on 16 vCPUs (AMD EPYC).", "r²SCAN+rVV10 force constants in VASP, 4 runs (98 to 100 atoms): 1,266 to 2,988 s each on 16 vCPUs (AMD EPYC).", "r²SCAN+rVV10 elastic constants in VASP, 6 runs (98 to 100 atoms): 2,874 to 3,880 s each on 16 vCPUs (AMD EPYC).", "HSE06 levels in VASP, 4 runs (98 to 100 atoms): 425 to 601 s each on 16 vCPUs (AMD EPYC).", "r²SCAN optical spectrum in VASP, 4 runs (98 to 100 atoms): 1,434 to 1,876 s each on 16 vCPUs (AMD EPYC)."]}